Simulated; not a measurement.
{"formula": "La2SiCl2", "space_group": "P-3m1", "property": "refractive index and optical absorption", "method": {"name": "r²SCAN+rVV10 by independent particles, moved to HSE06's gap, without excitons, local fields, phonons or spin–orbit coupling", "program": "dft", "known_error": "In our tests on 54 crystals with direct gaps over 1.2 eV, it missed the refractive index measured below the gap by 3% on average, while Abbe numbers were about a quarter too high, and absorption near the edge was often only half the measured."}, "notes": ["r²SCAN+rVV10 misplaces the f levels of La, so the transitions from or to them are unreliable."], "caution": "The crystal's structure or ground state is in some doubt; see the notes after the results.", "values": {"refractive_index_at_long_wavelengths": 3.29, "electronic_permittivity": 10.8, "refractive_index_at_589_nm": 2.55, "refractive_index_at_589_nm_by_polarisation": {"across c": 2.08, "along c": 3.51}, "birefringence_at_long_wavelengths": 0.62, "birefringence_at_589_nm": 1.432, "abbe_number": null, "onset_of_direct_absorption_at_1_per_μm_eV": 0.9, "onset_above_band_gap_eV": 0.21, "onset_of_direct_absorption_at_10_per_μm_eV": 1.1, "direct_absorption_at_589_nm_per_μm": 36, "efficiency_of_an_ideal_solar_cell_0.5_μm_thick_by_direct_absorption_percent": 19.8}, "structure": {"cell": {"a": 4.455, "c": 8.404}, "sites": [["La", "2d", "1/3", "2/3", 0.2016], ["Si", "1a", 0, 0, 0], ["Cl", "2d", "1/3", "2/3", 0.6279]], "relaxed_in": "r²SCAN+rVV10", "starting_structure": "a calculated one from the Alexandria database"}, "ground_state": {"method": "r²SCAN+rVV10", "program": "dft", "energy_above_hull_meV_per_atom": 14, "magnetic_order": "none"}, "notes_on_the_results": {"notes": ["Every transition is moved up by 0.23 eV, which makes the least direct gap 0.90 eV, as in HSE06. The band gap in HSE06 is 0.69 eV, and without phonons nothing is absorbed between the two.", "The transition across r²SCAN+rVV10's least direct gap, at M, is allowed: its Kane energy 2|p|²/m is 1.01 eV, as a mean over polarisations (1.5 across c and 0.00 along c).", "Some polarisation reaches 1 per μm at 0.90 eV, and at 1.15 eV all of them do, a spread of 0.25 eV. By axis, it is first reached at 0.90 eV across c and 1.15 eV along c.", "Up to 8 eV, the mean ε₂, smoothed by 0.1 eV, has 5 peaks, of which the lowest in energy and the most prominent are 10 at 1.4 eV, 6.7 at 3.0 eV, 7.9 at 4.8 eV and 7.5 at 6.9 eV.", "Light of 589 nm lies above the direct gap, so the index there is the real part of a complex one, which we haven't tested and which can change fast with the wavelength. The mean index doesn't rise from 656 nm to 486, where it is 2.89 and 2.33, so it has no Abbe number.", "Sunlight (AM1.5G) offers 60.8 mA/cm² above the band gap of 0.69 eV, of which a film 500 nm thick on a mirror, with no reflection at its front, absorbs 52.0 by direct transitions. With only the radiative loss of a perfect absorber with that gap, a film's efficiency would be 19.8%.", "The onsets share the error of HSE06's gap. In our tests on 27 semiconductors to which it gave under 1 eV, HSE06 missed the measured gap by 0.2 eV on average.", "The remaining notes are on the crystal's structure and ground state.", "The crystal's strongest bonds, judged by their lengths, formed layers before its relaxation, and now form a three-dimensional network.", "At its size, the gap in r²SCAN+rVV10 is typically 20 to 40% too narrow, by our tests, and can be under half the real one."]}, "run_times": {"this_property": ["HSE06 single point with band energies (5 atoms, 144 k-points, bands at 1 k-point): 8 s on 16 vCPUs (AMD EPYC).", "r²SCAN+rVV10 single point with independent-particle optics (5 atoms, 243 k-points, 71 bands, k·p interpolation between the k-points): 39 s on 4 vCPUs (Intel Xeon).", "r²SCAN+rVV10 single point with independent-particle optics (5 atoms, 243 k-points, 1 k-point for the optics, 33 empty bands): 16 s on 4 vCPUs (Intel Xeon).", "Together these used 5.8 vCPU-minutes."]}}